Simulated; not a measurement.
{"formula": "CoSc7I12", "space_group": "R-3", "property": "surface energy and band edges", "of": {"face": "(1 1 -2 0)", "termination": "I, with I at 1.14 Å, I at 1.78 Å and Sc at 2.11 Å beneath it as cut"}, "method": {"name": "r²SCAN+rVV10 on a slab, with HSE06 for the band edges that are marked so", "program": "dft", "known_error": "In our tests on ten faces, ionisation energies were on average 0.4 eV off in HSE06 and 0.8 in r²SCAN, and up to 1.1 and 1.7 too low (MgO), and seven faces' affinities 0.3 and 0.4 eV off on average, and up to 0.9 and 1.2; the surface energy is untested."}, "notes": ["The cut isn't flat, but goes round some atoms.", "The cut breaks 4.6 Sc–I (3.35 Å) bonds per nm², for the two new faces together.", "The slab is bare and stoichiometric. A learned potential (PET-OMat) chose its cut and starting positions, from which r²SCAN+rVV10 relaxed it, with its middle held. A reconstruction may have been missed.", "The values leave out spin–orbit coupling."], "caution": "Some of these results are doubtful; see the notes after them.", "values": {"surface_energy_J_per_m2": 0.21, "ionisation_energy_eV": 4.52, "electron_affinity_eV": 4.2, "ionisation_energy_hse06_eV": 4.63, "electron_affinity_hse06_eV": 3.89, "gap_at_face_eV": 0.32, "tensile_surface_stress_averaged_over_directions_N_per_m": 0.0, "outer_atoms_move_out_from_slab_middle_A": {"I": -0.06}}, "structure": {"cell": {"a": 14.811, "c": 10.218}, "sites": [["Co", "3a", 0, 0, 0], ["Sc", "3b", 0, 0, 0.5], ["Sc", "18f", 0.0426, 0.1513, 0.8673], ["I", "18f", 0.0216, 0.5877, 0.6611], ["I", "18f", 0.0513, 0.1779, 0.3359]], "relaxed_in": "r²SCAN+rVV10", "starting_structure": "a calculated one from the Materials Project", "slab": {"atoms": 60, "thickness_A": 22.2, "surface_cell": {"a": 9.2, "b": 10.22, "gamma": 68.3}}}, "ground_state": {"method": "r²SCAN+rVV10", "program": "dft", "energy_above_hull_meV_per_atom": 0, "magnetic_order": "none"}, "notes_on_the_results": {"notes": ["The band edges in HSE06 rest on its gap for the crystal, of 0.74 eV. If this gap lies between the filled and the empty d levels of Co, HSE06 may overstate it, since in pyrite it sets such levels over 1 eV farther apart than GW does (Zhang and Jiang, 2021, Front. Chem. 9, 747972).", "The remaining notes are on the crystal's structure and ground state.", "The ground state's band edges weren't searched for again with spin–orbit coupling, so its gap with that may be too wide.", "In r²SCAN+rVV10, a gap as narrow as this crystal's is often half the real one, or less."]}, "run_times": {"this_property": ["The learned potential PET-OMat, first guess at the structure, which DFT may not use (20 atoms): 8 s on 4 vCPUs (Intel Xeon).", "The learned potential PET-OMat, screening and relaxations of candidate slabs, 4 runs (at most 128 atoms): from 88 s (1 face) to 6.3 min (15 faces) on 16 vCPUs, summing to 11 min.", "r²SCAN+rVV10 relaxation in a fixed cell, 4 runs (cell with vacuum): from 52 s (40 atoms, 9 k-points, 4 steps) to 2.9 min (100 atoms, 6 k-points, 5 steps) on 16 vCPUs, summing to 7.1 min.", "r²SCAN+rVV10 single point, 16 runs: from 19 s (40 atoms, 4 k-points, cell with vacuum) to 7.2 min (120 atoms, 6 k-points, cell with vacuum) on 16 vCPUs, summing to 35 min.", "r²SCAN+rVV10 single point, 4 runs (120 atoms, 20 k-points, cell with vacuum): 9.8 to 20 min each on 32 vCPUs (Intel Xeon), summing to 56 min.", "r²SCAN+rVV10 single point with band energies, 2 runs (bands at 14 k-points, cell with vacuum): 2.0 min (60 atoms, 12 k-points) and 5.0 min (100 atoms, 6 k-points) on 16 vCPUs.", "r²SCAN+rVV10 single point with band energies, 2 runs (20 atoms, bands at 1 k-point): 16 s (3×3×3 k-mesh) and 19 s (28 k-points) on 4 vCPUs (AMD EPYC).", "HSE06 single point with band energies (20 atoms, 3×3×3 k-mesh, bands at 4 k-points): 53 s on 32 vCPUs (Intel Xeon).", "HSE06 single point (20 atoms, 3×3×3 k-mesh): 29 s on 32 vCPUs (AMD EPYC).", "HSE06 single point, 2 runs (4 k-points, cell with vacuum): 1.8 min (40 atoms) and 8.1 min (60 atoms) on 16 vCPUs (AMD EPYC).", "Together these used 49 vCPU-hours.", "These runs were for 6 cuts of its faces together."]}}